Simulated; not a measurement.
{"formula": "NH4BC4N4", "space_group": "I4_1/a", "property": "relaxed structure and formation energy", "method": {"name": "r²SCAN+rVV10", "program": "dft", "known_error": "On molecular and organic crystals with hydrogen in our tests, none with a Hubbard U, it put 14 formation energies 0.1 eV per atom below their measured enthalpies, and made volumes 5% too small, on average. Its competing phases and elements may have used any of our builds. Put on one zero, their energies agreed within 0.13 meV per atom in nine of ten, but about one magnetic run in fifty ended in another state."}, "notes": ["The hull is built from a list of measured and predicted phases of these elements, in the same method. Most of those were relaxed by a learned potential and then loosely by DFT, which in a few left the potential's cell as it was.", "The formation energy leaves out zero-point energy, which matters with so much hydrogen, and in our tests those of compounds rich in N–H bonds lay 0.06 to 0.19 eV per atom below their measured enthalpies.", "The cohesive energy is relative to free atoms, and not to free molecules.", "A label such as N1 counts that element's sites, in the structure's order.", "The formation energy is relative to graphite, H₂ molecules, α-rhombohedral B and N₂ molecules.", "Our list of phases has no other structure of this formula, so none was compared.", "In a crystal of molecules, the gap in r²SCAN+rVV10 was typically 35 to 45% narrower than by G₀W₀ in our tests."], "values": {"formation_energy_eV_per_atom": 0.011, "energy_above_hull_meV_per_atom": 377, "cohesive_energy_eV_per_atom": 5.02, "band_gap_eV": 6.57, "gap_is_direct": false, "least_direct_gap_eV": 6.6, "density_g_per_cm3": 1.27, "volume_Å3_per_atom": 12.42, "magnetic_order": "none", "dimensions_of_bonding": 0, "is_polar": false, "nearest_neighbours_Å": {"H–N": 1.03, "C–N": 1.15, "C–B": 1.58}, "neighbours": {"C": "1 N at 1.15 Å and 1 B at 1.58 Å (N–C–B 180°)", "H": "1 N at 1.03 Å, facing 1 N at 1.95 Å (N–H···N 163°)", "B": "4 C at 1.58 Å", "N1": "4 H at 1.03 Å", "N2": "1 C at 1.15 Å"}, "lowest_mixture_of_other_formulas": [{"formula": "C3H6N6", "space_group": "P2_1/c", "share_of_atoms": 0.714, "formation_energy_eV_per_atom": -0.23}, {"formula": "BN", "space_group": "P6_3/mmc", "share_of_atoms": 0.143, "formation_energy_eV_per_atom": -1.409, "structure_is_from": "the Materials Project"}, {"formula": "C", "share_of_atoms": 0.143}], "energy_above_that_mixture_meV_per_atom": 377}, "measured": ["Measured at an unlisted temperature: a = 7.132 Å and c = 14.745 Å (Inorganic Chemistry, 2005; COD 4308587). The relaxed volume is 7.2% smaller. In the measured cell, the relaxed fractional coordinates put every atom but H within 0.15 Å of its measured place, and every H within 0.21 Å. A measured place of H is often rough, above all where it was found with X-rays, which hardly see H and put it too near the atom that it is bonded to.", "Measured: density 1.177 g/cm³ (tetragonal, calculated from X-ray cell).", "Measured: volume 13.39 Å³/atom (293 K, diffraction)."], "structure": {"origin_choice": 2, "cell": {"a": 6.969, "c": 14.326}, "sites": [["C", "16f", 0.1113, 0.1006, 0.1884], ["H", "16f", 0.0776, 0.1592, 0.5829], ["B", "4a", 0, 0.25, 0.125], ["N", "4b", 0, 0.25, 0.625], ["N", "16f", 0.1923, 0.4917, 0.7655]], "relaxed_in": "r²SCAN+rVV10", "before_relaxation": {"source": "a measured one from the Crystallography Open Database", "space_group": "I4_1/a", "origin_choice": 2, "cell": {"a": 7.132, "c": 14.745}, "sites": [["C", "16f", 0.1026, 0.0981, 0.1865], ["H", "16f", 0.053, 0.166, 0.589], ["B", "4a", 0, 0.25, 0.125], ["N", "4b", 0, 0.25, 0.625], ["N", "16f", 0.1754, 0.4888, 0.7703]]}}, "notes_on_the_results": {"notes": ["DFT reaches this structure both by itself and after a learned potential has taken the relaxation's first steps. No distortion of lower symmetry was looked for, except any that an order of spins or orbitals brings, so the crystal may be unstable against one.", "Its volume ends 7% smaller than in the measured structure from which it began. The calculation leaves out thermal and zero-point expansion.", "The strongest bonds, judged by their lengths, form separate BC₄N₄ and NH₄ groups, and the shortest contact between those is H–N at 1.95 Å. Between atoms other than H it is N–N at 2.95 Å.", "No moments survive from a start with parallel spins.", "The band gap is indirect, from the zone-boundary point k = (0, 0, 1) to a point near k = (0.12, 0.51, 0). The least direct gap lies at a point near k = (0.03, 0.54, 0.05). Here k is in the reciprocal axes of the conventional cell."]}, "run_times": {"relaxation_and_ground_state": ["r²SCAN+rVV10 single point, 2 runs (28 atoms, 32 k-points, spin-polarised): 6 to 10 s each on 16 vCPUs (Intel Xeon).", "r²SCAN+rVV10 relaxation, 4 runs (28 atoms): from 9 s (16 k-points, 6 steps) to 12 s (128 k-points, 2 steps) on 16 vCPUs (Intel Xeon), summing to 42 s.", "r²SCAN+rVV10 single point with band energies, 3 runs (28 atoms, 32 k-points): from 7 s (bands at 34 k-points) to 8 s (bands at 15 k-points) on 16 vCPUs (Intel Xeon), summing to 23 s.", "Together these used 22 vCPU-minutes."]}}